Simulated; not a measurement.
{"formula": "Be", "space_group": "P6_3/mmc", "property": "the optical frequencies, with the atoms that move in each", "method": {"name": "lattice dynamics at Γ, starting from the crystal as relaxed in OFR2", "program": "VASP 6.6.1", "run_in": "OFR2", "as_run": ["VASP calculated the vibrations at Γ from displacements in OFR2, for the relaxed crystal."], "in_general": "The harmonic frequencies at the zone centre of the primitive cell are calculated in the ground state's own method and magnetic order, for a metal or an insulator. They leave out the longitudinal shift, anharmonicity and the rest of the zone, so they can't show that a crystal is stable. Against 15 or more crystals' measurements, r²SCAN's and HSE06's highest frequency was typically 2 or 3% off, more if soft. Our DFT code gives the force constants, or VASP the forces on displaced atoms, from which our own scripts take them. The scripts impose the crystal's symmetry and the acoustic sum rule, and find the modes."}, "notes": ["VASP calculated the vibrations at Γ from displacements in OFR2, for the relaxed crystal."], "values": {"lowest_optical_vibration_at_Γ_in_cm⁻¹": 467, "highest_vibration_at_Γ_without_the_longitudinal_shift_in_cm⁻¹": 707}, "structure": {"cell": {"a": 2.269, "c": 3.572}, "sites": [["Be", "2c", "1/3", "2/3", 0.25]], "relaxed_in": "OFR2", "starting_structure": "a measured one from the Crystallography Open Database"}, "notes_on_the_results": {"notes": ["Optical vibrations at Γ in cm⁻¹: 467 (×2), 707.", "The root mean square of all the frequencies at Γ, with the three acoustic ones as zero, is 395 cm⁻¹."]}, "run_times": {"this_calculation": ["VASP, OFR2 forces in one displaced cell for Γ phonons, 2 runs (2 atoms, 15,138 k-points): 19 to 42 s each on 16 vCPUs."]}}